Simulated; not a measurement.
{"formula": "Cr2Pd8Ge", "space_group": "Immm", "property": "relaxed structure and formation energy", "method": {"name": "r²SCAN", "program": "dft", "known_error": "On magnetic metals in our tests, it missed measured formation enthalpies by 0.08 eV per atom and volumes by 2% on average. Its competing phases and elements may have used any of our builds. Put on one zero, their energies agreed within 0.13 meV per atom in nine of ten, but about one magnetic run in fifty ended in another state."}, "notes": ["A learned potential took the relaxation's first steps, and DFT finished it. No distortion of lower symmetry was looked for, except any that an order of spins or orbitals brings, so the crystal may be unstable against one.", "The hull is built from a list of measured and predicted phases of these elements, in the same method. Most of those were relaxed by a learned potential and then loosely by DFT, which in a few left the potential's cell as it was.", "In our tests the cohesive energies of 22 transition metals missed by 0.4 eV per atom on average, and a compound carries its elements' errors in proportion.", "The states at the Fermi level are averaged over about 0.1 eV.", "A label such as Pd1 counts that element's sites, in the structure's order.", "Our list of phases has no other structure of this formula, so none was compared.", "r²SCAN puts the magnetic metals Cr, Fe and Co too low in energy beside many of their compounds, so one that has been made can seem unstable, most of all where that element is among its competing phases. In our tests, the formation energies of CoSb, Co₂P, Zr₂Co, HfCo₂, FeGe, FeSi and Cr₃Si lay about 0.1 to 0.2 eV per atom above measured ones, but those of Pt's alloys with Cr or Fe (CrPt₃, FePt, FePt₃ and Fe₃Pt) lay about as far below.", "A non-collinear magnetic order, of which none was calculated, may be lower.", "r²SCAN can give a metal moments that are too large, or that the real one lacks, and can choose the wrong order."], "caution": "Some of these results are doubtful; see the notes after them.", "values": {"formation_energy_eV_per_atom": -0.195, "energy_above_hull_meV_per_atom": 67, "cohesive_energy_eV_per_atom": 4.16, "band_gap_eV": 0.0, "states_at_fermi_level_per_eV_per_atom": 0.74, "unenhanced_sommerfeld_coefficient_mJ_per_K2_per_mol_of_atoms": 1.73, "density_g_per_cm3": 10.16, "volume_Å3_per_atom": 15.28, "magnetic_order": "antiferromagnetic", "kind_of_order_is_decided_in_this_method": true, "net_moment_μB_per_formula_unit": 0.0, "dimensions_of_bonding": 3, "is_polar": false, "nearest_neighbours_Å": {"Pd–Ge": 2.38, "Cr–Pd": 2.68, "Pd–Pd": 2.7}, "neighbours": {"Cr": "12 Pd at 2.68 to 2.86 Å [anticuboctahedron]", "Pd1": "2 Ge at 2.66 Å, 8 Pd at 2.77 to 2.93 Å and 2 Cr at 2.86 Å", "Pd2": "8 Pd (2 at 2.73, 4 at 2.74 and 2 at 2.83 Å) and 4 Cr (2 at 2.81 and 2 at 2.85 Å) [anticuboctahedron]", "Pd3": "1 Ge at 2.38 Å, 3 Cr (2 at 2.68 and 1 at 2.74 Å) and 7 Pd at 2.70 to 3.00 Å", "Ge": "8 Pd (4 at 2.38 and 4 at 2.66 Å) [cube]"}, "shortest_distances_of_other_pairs_Å": {"Cr–Cr": 3.97}, "lowest_mixture_of_other_formulas": [{"formula": "CrPd3", "space_group": "Pm-3m", "share_of_atoms": 0.386, "formation_energy_eV_per_atom": -0.161, "structure_is_from": "the Materials Project"}, {"formula": "Pd21Ge8", "space_group": "I4_1/a", "share_of_atoms": 0.33, "formation_energy_eV_per_atom": -0.468, "structure_is_from": "the Materials Project"}, {"formula": "Cr3Pd7", "space_group": "C2/m", "share_of_atoms": 0.284, "formation_energy_eV_per_atom": -0.159, "structure_is_from": "Alexandria"}], "energy_above_that_mixture_meV_per_atom": 67}, "structure": {"cell": {"a": 4.443, "b": 5.695, "c": 13.286}, "sites": [["Cr", "4i", 0, 0, 0.1882], ["Pd", "4g", 0, 0.2429, 0], ["Pd", "4j", 0.5, 0, 0.3179], ["Pd", "8l", 0, 0.263, 0.3605], ["Ge", "2c", 0.5, 0.5, 0]], "relaxed_in": "r²SCAN", "before_relaxation": {"source": "a calculated one from the Alexandria database", "space_group": "Immm", "cell": {"a": 4.429, "b": 5.771, "c": 13.405}, "sites": [["Cr", "4i", 0, 0, 0.1884], ["Pd", "4g", 0, 0.2412, 0], ["Pd", "4j", 0.5, 0, 0.3182], ["Pd", "8l", 0, 0.2643, 0.3597], ["Ge", "2c", 0.5, 0.5, 0]]}}, "notes_on_the_results": {"notes": ["The formation energy is relative to antiferromagnetic bcc Cr, fcc Pd (ferromagnetic in r²SCAN, unlike the real metal; the moments lower that metal by about 10 meV per Pd atom) and diamond Ge.", "In its magnetic order, a distortion shifts atoms by up to 0.01 Å, which is averaged out in the structure that is given."]}, "run_times": {"relaxation_and_ground_state": ["The learned potential PET-OMat, first guess at the structure, which DFT may not use (11 atoms): 17 s on 4 vCPUs (Intel Xeon).", "r²SCAN single point, 3 runs (11 atoms, spin-polarised): from 8 s (48 k-points) to 21 s (243 k-points, light settings) on 4 vCPUs (AMD EPYC), summing to 44 s.", "r²SCAN single point, 18 runs (spin-polarised): from 6 s (11 atoms, 480 k-points, light settings) to 2.6 min (44 atoms, 144 k-points) on 16 vCPUs, summing to 15 min.", "r²SCAN relaxation, 3 runs (spin-polarised, 5 steps): from 19 s (11 atoms, 240 k-points) to 72 s (44 atoms, 80 k-points) on 16 vCPUs, summing to 1.9 min.", "r²SCAN single point with band energies (44 atoms, 144 k-points, bands at 132 k-points, spin-polarised): 6.7 min on 16 vCPUs (Intel Xeon).", "Together these used 6.2 vCPU-hours."]}}